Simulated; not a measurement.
{"material": "amorphous Si₅₀Bi₃₉Hf₁₁ oxide", "nominal_atomic_percent": {"Bi": 13.9, "Hf": 3.92, "O": 64.35, "Si": 17.83}, "how_its_cells_were_made": "The learned potential PET-MAD-S 1.6 cooled 6 melts of about 101 atoms (starting temperature 3900 to 4300 K) at 85 to 95 K/ps, with its pressure corrected to DFT's, to 45% of their starting temperature, and then to 300 K in a few ps. VASP, in r²SCAN+rVV10 without spin, then relaxed each glass's atoms and volume at 0 K. Springs kept the hot anions from pairing. So fast a quench leaves more disorder than a real glass has, and the composition may really crystallise or unmix.", "cell": "Number 3 of 6. One cell's values scatter about the glass's.", "atoms_in_the_cell": {"Bi": 14, "Hf": 4, "O": 65, "Si": 18}, "structure": {"method": "A learned potential's quench, last relaxed in r²SCAN+rVV10 by our DFT code.", "cubic_cell_side_angstrom": 11.296, "positions_angstrom": {"Bi": [[8.29, 1.39, 0.36], [0.08, 7.84, 2.69], [6.96, 1.73, 7.69], [11.22, 4.29, 1.05], [8.51, 5.71, 8.79], [5.91, 10.22, 3.89], [1.89, 8.91, 7.85], [0.18, 10.6, 0.05], [10.23, 8.89, 5.8], [3.51, 2.36, 6.61], [2.21, 4.73, 3.73], [8.18, 2.1, 3.85], [8.24, 8.4, 11.28], [4.61, 7.03, 2.06]], "Hf": [[2.74, 10.78, 1.95], [2.2, 5.33, 10.17], [7.75, 6.39, 4.26], [4.92, 7.05, 7.05]], "O": [[0.42, 6.2, 10.91], [9.91, 6.36, 4.52], [1.5, 5.85, 8.37], [6.39, 5.82, 6.21], [4.61, 10.13, 1.24], [1.22, 8.38, 4.5], [8.76, 9.82, 7.06], [10.06, 9.67, 3.7], [4.72, 10.83, 9.91], [0.96, 3.05, 2.81], [2.63, 0.56, 5.91], [6.5, 10.49, 5.86], [5.49, 2.97, 2.59], [10.29, 1.85, 10.78], [1.85, 3.65, 6.74], [10.07, 1.69, 2.91], [3.18, 1.65, 9.71], [3.76, 4.89, 2.05], [0.92, 0.8, 1.44], [0.87, 8.58, 9.74], [6.96, 10.59, 11.27], [2.46, 10.85, 11.17], [3.57, 6.66, 10.86], [9.52, 10.76, 1.25], [5.45, 6.39, 8.93], [5.85, 3.01, 6.1], [3.52, 1.22, 2.44], [1.19, 9.41, 1.64], [0.82, 5.85, 5.86], [7.9, 8.29, 5.17], [8.31, 5.75, 2.47], [6.42, 8.36, 7.36], [8.21, 1.99, 9.52], [8.12, 6.17, 11.24], [4.65, 3.11, 0.12], [3.15, 6.98, 3.61], [10.33, 2.25, 7.98], [5.55, 2.48, 9.02], [0.41, 10.44, 6.24], [3.62, 2.86, 4.5], [5.97, 6.93, 3.6], [0.94, 5.74, 2.32], [3.77, 8.12, 8.61], [9.68, 6.17, 7.05], [1.61, 3.86, 0.0], [9.82, 4.24, 9.64], [3.43, 5.73, 6.53], [0.23, 1.72, 5.73], [3.66, 8.37, 5.88], [8.13, 8.71, 2.14], [3.52, 4.16, 9.24], [7.78, 3.79, 7.44], [6.06, 5.14, 1.14], [8.17, 3.57, 0.96], [7.72, 4.37, 4.76], [9.75, 7.41, 9.39], [10.32, 3.95, 5.77], [8.89, 1.74, 5.81], [5.53, 0.96, 4.18], [3.38, 9.61, 3.54], [10.4, 8.34, 0.35], [7.85, 11.14, 3.26], [5.5, 8.45, 10.73], [2.37, 10.78, 8.55], [1.08, 0.38, 3.81]], "Si": [[4.96, 3.96, 1.44], [10.49, 5.56, 5.82], [11.05, 7.55, 10.33], [7.38, 9.24, 6.44], [1.95, 5.24, 6.94], [7.73, 5.11, 1.12], [1.1, 0.39, 5.47], [4.59, 7.39, 9.84], [4.25, 2.87, 9.85], [4.5, 1.97, 3.46], [5.45, 10.08, 11.15], [0.39, 1.51, 2.8], [3.18, 0.04, 9.82], [2.85, 8.36, 4.47], [8.92, 10.07, 2.6], [6.87, 4.26, 6.15], [9.74, 2.64, 9.44], [10.27, 2.45, 6.37]]}}, "density": {"method": "The volume that VASP's r²SCAN+rVV10 gave after the learned potential's quench.", "known_error": "It was 4% from the measured density (root mean square) in 45 oxide glasses and dense films.", "g_per_cm3": 5.97}, "thermal_conductivity": {"method": "Calculated by the harmonic theory of Allen and Feldman, in r²SCAN+rVV10 without spin, by our plane-wave PAW DFT code. That relaxed the cell's atoms again at its volume, to 0.003 eV/Å, and found its force constants by perturbation theory, at 500 eV and Γ. They were interpolated to 4×4×4 wavevectors, with the long-ranged forces of the Born charges. A mode's diffusivity sums its couplings to the others by the heat flux, and we gave that sum's delta function a Gaussian's standard deviation of 1.2 meV, which is four spacings of the lower half of the modes. The modes have Bose–Einstein statistics, and the structure is frozen at every temperature. Anharmonicity, the long free paths of sound waves, any electrons' heat and a film's interfaces are left out.", "known_error": "It usually reads low, and it failed its check on films. For about 55 bulk oxide glasses at room temperature, it gave a median 0.8 of the measured value, and 0.65 to 1.1 for eight in ten. About a quarter of those were measured as diffusivities, which we multiplied by our own heat capacities. For 19 oxide and nitride films the median was 0.8 too, but that range was 0.5 to 1.6, and it predicted the changes between one laboratory's films no better than assuming none. In–Zn and In–Ga–Zn oxides read 0.45 to 0.75, and no oxide of Hf or Zr could be checked. Other temperatures are nearly unchecked, and the cold values can be much lower still, as Si₃N₄'s was at 100 K.", "at_300_k_w_per_m_k": 0.494, "along_x_y_and_z_at_300_k_w_per_m_k": [0.476, 0.509, 0.498], "by_temperature_w_per_m_k": {"100 K": 0.284, "150 K": 0.366, "200 K": 0.422, "250 K": 0.463, "300 K": 0.494, "400 K": 0.537, "500 K": 0.564, "600 K": 0.582}}, "dielectric_response": {"method": "Perturbation theory in r²SCAN+rVV10 by our DFT code, on a shifted 2×2×2 mesh, with the ions' part from the harmonic modes at Γ. One soft mode can dominate that part in a cell.", "known_error": "These weren't themselves checked against measurements. In 356 oxide cells both constants were a median 2% above those of a method in VASP, whose static constant erred by about 25% against measured oxides. That one was 1.6 to 1.8 times too high for five of nine films with much La or Zr, and only 0.4 to 0.6 of the four highest measured constants, those of Nb₂O₅, SrTa₂O₆, LaLuO₃ and a bismuth borate.", "electronic_dielectric_constant": 3.6, "static_dielectric_constant": 13.2, "mean_born_charges_e": {"Bi": 4.0, "Hf": 4.78, "O": -2.11, "Si": 3.46}}, "run_times": ["r²SCAN+rVV10 relaxation, perturbation theory with a field and Allen–Feldman sums in our DFT code (101 atoms): 648 s on 16 vCPUs (AMD EPYC)."]}